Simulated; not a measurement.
{"material": "amorphous Hf₀.₈Pr₀.₂O₁.₉ on GaN", "family": "amorphous insulators on GaN and silicon carbide", "design": {"channel": "GaN", "host": "Hf", "guest": "Pr", "share": 0.2, "nitrogen": 0}, "what": "one cell of amorphous Hf₀.₈Pr₀.₂O₁.₉", "formula": "Hf24Pr6O57", "method": "Quenched from the melt with the learned potential PET-MAD, which also gave the vibrations, and relaxed with its cell in r²SCAN (our DFT code). The gap with vibrations is from one snapshot, so its difference from the gap at rest is noisy. A gap is at Γ. It passes over one filled level for every 20 anions, and up to as many empty ones that are spread over fewer than ten atoms. The optical permittivity is from r²SCAN in VASP.", "check_against_measurements": {"summary": "Barriers for holes were compared with 18 photoemission values from three groups, mostly of simple oxides on GaN. A change of insulator within one group's values was 0.63 eV off, against 1.03 eV for predicting no change, but among the metal oxides alone it was hardly better than predicting no change. Barriers for electrons failed the same check (1.6 eV off, no better than no change), and oxynitrides, the interface's own dipole and the other properties are unchecked.", "properties": {"barrier for holes": {"bar": "missed, with an error in a change of 0.63 eV, where 0.5 was allowed and predicting no change gives 1.03", "least_change_taken_as_resolved": "0.65 eV"}}, "failed": {"barrier for electrons": "an error in a change of 1.63 eV, against a bar of 0.50 and 1.60 for predicting no change"}}, "known_limit": "Against 12 measured cases on GaN and SiC, ten of this method's conduction edges were within about 0.8 eV, as often high as low. MgO's was about 3 eV too low, and that of an oxide of Al and Ti 1.5 eV too high. So a change in the barrier for electrons between insulators was no better than predicting none. Where our DFT code holds a lanthanide's 4f shell in the core, it uses pslibrary's PAW files with an added f projector. That projector was set by agreement with VASP, so a repeat in VASP isn't wholly independent.", "caveats": ["The learned potential treated Pr as La. DFT has Pr with its 4f shell in the core, so the edges leave out any 4f levels.", "By our own rule, a cell is partly crystallised if its cations' strongest Bragg peak is over half a perfect crystal's. Glassy ones have 0.15 to 0.4 of it, and some lie between.", "The hybrid's gaps of these glasses can miss those of real films by about 2 eV either way. Silica's is 9.9 eV against a measured 8.9 (Afanas'ev and Stesmans, 2000), and MgO's barriers on GaN are 2.3 eV for holes and 0.1 for electrons, against a measured 1.2 and 2.8 (Supardan and colleagues, 2019)."], "quench_ps": 13.8, "partly_crystallised": true, "density_g_cm3": 8.516, "optical_permittivity_zz": 4.099, "gap_ev": {"r2scan": 4.853, "hse06": 5.906, "dielectric_dependent_pbe0": 6.602, "dielectric_dependent_pbe0_with_vibrations": 6.309}, "cations": {"Hf": {"anions_around": 6.167, "median_bond_angstrom": 2.104}, "Pr": {"anions_around": 8.0, "median_bond_angstrom": 2.481}}, "largest_force_left_ev_angstrom": 0.02, "structure_from_learned_potential": {"lattice_angstrom": [[10.578, 0.0, 0.0], [0.0, 10.578, 0.0], [0.0, 0.0, 10.578]], "sites_fractional": [["O", 0.0151, 0.5664, 0.4869], ["O", 0.585, 0.8475, 0.9721], ["O", 0.2685, 0.1057, 0.1048], ["Hf", 0.4446, 0.7329, 0.9416], ["O", 0.7768, 0.5762, 0.5359], ["Hf", 0.8915, 0.1301, 0.5198], ["O", 0.1536, 0.5675, 0.8321], ["O", 0.6565, 0.3861, 0.1145], ["O", 0.1891, 0.3175, 0.3424], ["Hf", 0.1478, 0.2068, 0.7161], ["O", 0.0439, 0.3236, 0.1245], ["O", 0.3601, 0.4056, 0.4977], ["O", 0.9911, 0.1275, 0.6857], ["Hf", 0.3577, 0.2013, 0.9529], ["O", 0.7334, 0.2879, 0.8085], ["Hf", 0.1102, 0.9351, 0.4224], ["O", 0.4777, 0.6459, 0.7736], ["O", 0.4437, 0.2567, 0.7952], ["Hf", 0.3454, 0.9661, 0.6733], ["Hf", 0.9037, 0.7296, 0.5097], ["O", 0.2803, 0.8366, 0.3158], ["O", 0.5603, 0.5911, 0.0079], ["O", 0.7764, 0.7643, 0.3665], ["O", 0.0671, 0.8634, 0.8507], ["O", 0.553, 0.9879, 0.2427], ["Pr", 0.3722, 0.4565, 0.7164], ["O", 0.0305, 0.7789, 0.351], ["Hf", 0.6702, 0.3066, 0.5475], ["O", 0.5222, 0.9981, 0.7128], ["O", 0.5848, 0.4449, 0.6437], ["O", 0.9159, 0.449, 0.9486], ["Hf", 0.641, 0.6303, 0.6732], ["O", 0.8106, 0.8989, 0.1456], ["Hf", 0.748, 0.5396, 0.0119], ["O", 0.2485, 0.0793, 0.8423], ["O", 0.2611, 0.5899, 0.3225], ["O", 0.0759, 0.8386, 0.1181], ["O", 0.1024, 0.3041, 0.8682], ["Pr", 0.4423, 0.4737, 0.1583], ["O", 0.9727, 0.702, 0.6901], ["O", 0.8564, 0.699, 0.0086], ["Pr", 0.8876, 0.2209, 0.9669], ["Hf", 0.1158, 0.1843, 0.2178], ["Pr", 0.6305, 0.952, 0.5019], ["O", 0.5236, 0.1884, 0.5052], ["O", 0.7562, 0.5928, 0.8162], ["O", 0.9336, 0.9324, 0.5157], ["Hf", 0.6651, 0.9862, 0.0776], ["Hf", 0.1567, 0.7305, 0.733], ["O", 0.5521, 0.682, 0.5082], ["Hf", 0.3569, 0.2301, 0.4315], ["Hf", 0.9007, 0.7462, 0.1893], ["Hf", 0.6718, 0.5994, 0.3643], ["O", 0.2668, 0.6294, 0.5793], ["O", 0.3126, 0.8268, 0.8087], ["Hf", 0.1541, 0.9552, 0.9876], ["O", 0.2551, 0.0713, 0.344], ["Hf", 0.1737, 0.476, 0.4552], ["Hf", 0.1075, 0.4597, 0.9994], ["O", 0.1432, 0.3722, 0.6219], ["Pr", 0.8427, 0.8301, 0.8395], ["Hf", 0.3795, 0.7091, 0.4383], ["Hf", 0.2047, 0.7097, 0.1762], ["Hf", 0.3698, 0.9831, 0.2178], ["O", 0.8627, 0.318, 0.5554], ["O", 0.0639, 0.5919, 0.1348], ["O", 0.7506, 0.1519, 0.1292], ["Hf", 0.6208, 0.1404, 0.805], ["O", 0.0363, 0.0795, 0.06], ["Pr", 0.9319, 0.4683, 0.7069], ["O", 0.649, 0.4024, 0.3769], ["O", 0.3208, 0.8665, 0.0708], ["O", 0.0183, 0.1039, 0.3651], ["O", 0.4536, 0.2428, 0.257], ["Hf", 0.6467, 0.2491, 0.249], ["O", 0.4172, 0.8886, 0.5121], ["O", 0.7506, 0.0358, 0.9013], ["O", 0.2778, 0.1314, 0.5902], ["O", 0.7387, 0.8013, 0.6406], ["O", 0.3118, 0.625, 0.0472], ["O", 0.7451, 0.1621, 0.3935], ["O", 0.7268, 0.1123, 0.6293], ["O", 0.78, 0.5882, 0.2036], ["O", 0.1777, 0.8773, 0.589], ["O", 0.5217, 0.1182, 0.989], ["O", 0.2989, 0.3701, 0.0145], ["O", 0.5007, 0.6472, 0.2879]]}, "structure_after_r2scan": {"lattice_angstrom": [[10.795, 0.243, 0.721], [0.243, 10.461, 0.206], [0.721, 0.206, 10.488]], "sites_fractional": [["O", 0.0172, 0.5605, 0.4815], ["O", 0.5948, 0.8154, 0.9596], ["O", 0.2124, 0.0881, 0.0989], ["Hf", 0.4472, 0.711, 0.9621], ["O", 0.7773, 0.584, 0.5308], ["Hf", 0.8947, 0.1399, 0.5254], ["O", 0.1705, 0.5865, 0.8504], ["O", 0.7237, 0.3562, 0.1], ["O", 0.2088, 0.3405, 0.364], ["Hf", 0.1354, 0.2149, 0.753], ["O", 0.035, 0.3335, 0.1263], ["O", 0.3673, 0.4008, 0.5094], ["O", 0.9761, 0.1948, 0.6789], ["Hf", 0.3331, 0.2079, 0.9637], ["O", 0.716, 0.2824, 0.8086], ["Hf", 0.124, 0.9497, 0.4264], ["O", 0.4642, 0.6463, 0.7872], ["O", 0.4575, 0.2682, 0.8202], ["Hf", 0.3417, 0.9741, 0.6772], ["Hf", 0.9114, 0.7343, 0.5018], ["O", 0.2822, 0.85, 0.3144], ["O", 0.5591, 0.5629, 0.0278], ["O", 0.8065, 0.7584, 0.3451], ["O", 0.039, 0.8592, 0.8533], ["O", 0.5313, 0.9347, 0.2374], ["Pr", 0.3553, 0.4619, 0.7315], ["O", 0.0576, 0.79, 0.3604], ["Hf", 0.6526, 0.3097, 0.544], ["O", 0.5135, 0.9928, 0.7155], ["O", 0.5783, 0.4593, 0.6394], ["O", 0.9239, 0.4124, 0.9064], ["Hf", 0.6341, 0.6397, 0.6739], ["O", 0.8086, 0.8578, 0.0698], ["Hf", 0.7487, 0.5239, 0.0055], ["O", 0.2701, 0.0838, 0.8381], ["O", 0.2738, 0.6054, 0.334], ["O", 0.0682, 0.8479, 0.1121], ["O", 0.201, 0.3317, 0.8855], ["Pr", 0.4269, 0.4689, 0.2016], ["O", 0.9778, 0.6978, 0.6795], ["O", 0.9129, 0.6346, 0.9864], ["Pr", 0.8483, 0.2018, 0.9537], ["Hf", 0.1462, 0.2364, 0.2277], ["Pr", 0.6327, 0.9577, 0.5036], ["O", 0.5217, 0.1814, 0.5133], ["O", 0.7452, 0.5933, 0.814], ["O", 0.9408, 0.9417, 0.5263], ["Hf", 0.6469, 0.9551, 0.0714], ["Hf", 0.1442, 0.739, 0.7334], ["O", 0.56, 0.71, 0.5109], ["Hf", 0.3631, 0.2256, 0.4413], ["Hf", 0.9081, 0.7314, 0.1594], ["Hf", 0.679, 0.6042, 0.3665], ["O", 0.2747, 0.6402, 0.5834], ["O", 0.279, 0.8405, 0.8164], ["Hf", 0.151, 0.9507, 0.9565], ["O", 0.2761, 0.0912, 0.3355], ["Hf", 0.1879, 0.4912, 0.4808], ["Hf", 0.0628, 0.4848, 0.9929], ["O", 0.1345, 0.3955, 0.6556], ["Pr", 0.8314, 0.8118, 0.8356], ["Hf", 0.3898, 0.7341, 0.4354], ["Hf", 0.1972, 0.7219, 0.193], ["Hf", 0.3671, 0.9903, 0.1864], ["O", 0.8364, 0.3267, 0.5256], ["O", 0.0631, 0.5995, 0.1549], ["O", 0.7291, 0.1052, 0.1335], ["Hf", 0.608, 0.1334, 0.8018], ["O", 0.0453, 0.108, 0.9106], ["Pr", 0.9065, 0.4491, 0.677], ["O", 0.6537, 0.408, 0.3704], ["O", 0.3186, 0.8525, 0.0661], ["O", 0.0382, 0.127, 0.3734], ["O", 0.4856, 0.2479, 0.2698], ["Hf", 0.6705, 0.2417, 0.2536], ["O", 0.4211, 0.911, 0.5043], ["O", 0.7296, 0.0262, 0.8905], ["O", 0.2604, 0.1443, 0.6045], ["O", 0.7411, 0.8051, 0.6352], ["O", 0.3143, 0.6079, 0.0738], ["O", 0.7562, 0.1493, 0.3905], ["O", 0.7169, 0.1175, 0.6291], ["O", 0.7627, 0.596, 0.1832], ["O", 0.1834, 0.8923, 0.591], ["O", 0.4779, 0.0786, 0.0194], ["O", 0.301, 0.3172, 0.1151], ["O", 0.5118, 0.6429, 0.3025]]}, "run_times": ["r²SCAN and HSE06 on the channel's crystal in our DFT code (4 atoms): 11 s on 16 vCPUs (Intel Xeon).", "melt, quench and vibrations of the glass with PET-MAD, 6 runs (87 atoms): 1,270 to 1,957 s each on 4 vCPUs (AMD EPYC).", "r²SCAN relaxation of the glass in our DFT code, 6 runs (87 atoms): 166 to 411 s each on 16 vCPUs (AMD EPYC, Intel Xeon).", "levels of the glass in our DFT code, once with HSE06 and twice with dielectric-dependent PBE0, 6 runs (87 atoms): 377 to 955 s each on 16 vCPUs (AMD EPYC, Intel Xeon).", "melt and quench of the insulator on the channel with PET-MAD, 10 runs (293 atoms): 583 to 1,650 s each on 16 vCPUs (AMD EPYC, Intel Xeon).", "r²SCAN relaxation of the stack in our DFT code, 10 runs (383 atoms): 547 to 2,046 s each on 16 vCPUs (AMD EPYC, Intel Xeon)."]}